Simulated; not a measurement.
{"property": "capture of carriers at a defect's level", "host": "monoclinic HfO₂", "formula": "HfO2", "space_group": "P2_1/c", "defect": "C on a site of O next to N on a site of O", "symbol": "C_O–N_O", "level": "(+2/+1)", "lies_on": "site 2 of O's 2 kinds (3 Hf at a mean 2.08 Å in the crystal) and site 2 of O's 2 kinds (3 Hf at a mean 2.08 Å in the crystal)", "series": ["Capture at the levels of C_O–N_O in monoclinic HfO₂", "Capture at the (+2/+1) level of C_O in monoclinic HfO₂, alone and with a neighbouring defect", "Capture at the (+2/+1) level of N_O in monoclinic HfO₂, alone and with a neighbouring defect"], "method": "Every value is calculated by DFT, and not measured, in our plane-wave PAW DFT code. Each is under its method's name: the screened hybrid HSE06; DD-r²SCAN, which is r²SCAN with a share of 1/ε∞ = 0.22 of unscreened exact exchange; the middle-range hybrid HISS; or plain r²SCAN, whose gap is too narrow. The cell has 144 sites, on r²SCAN's lattice, with one mean-value k-point and smooth cutoffs centred on 510 eV (HSE06 and HISS) and 540 eV (DD-r²SCAN and r²SCAN). Each charge's start came from a search of many sites, shapes and spins in r²SCAN and HSE06, on an earlier build. HSE06 relaxed those starts. To find two states that a downhill path joins, one charge's structure is then given the other charge and relaxed. Each method relaxed both states at those spins, and followed each along the line through the minima, with closed shells kept unpolarised. Lower electronic states were searched for at both minima's structures, and not at the other points. The points take a looser SCF tolerance than the default, which moved a test's energy by under 0.2 meV. Where the carrier leaves its orbital on the defect, the difference of the two curves is extended as a straight line. Levels have Kumagai and Oba's correction (Phys. Rev. B 89, 195205), and count from that method's own band edges. The ions beyond the cell are added, as a second vibration that a point charge displaces, to the relaxation energies, Huang–Rhys factors, light, barriers and cross-sections. Cross-sections follow Alkauskas, Yan and Van de Walle (Phys. Rev. B 90, 075202), on each method's anharmonic curves. All take HSE06's electron–phonon coupling with the bands within 26 meV of the edge, uncorrected for the cell's charge, and a point charge's Sommerfeld factor at HSE06's harmonic mean mass. That analysis is by our own code. There is no spin–orbit coupling, dispersion term, vibrational entropy or narrowing of the gap by vibrations.", "lab_check": {"result": "This kind missed most of the marks that were set before it was compared with measurements. Only its levels passed. The figures are HSE06's, mostly for Si, Ge and GaN, and no gate oxide or silicon nitride was checked.", "levels": "Passed in HSE06 and DD-r²SCAN, and missed in the other two. 55 of 57 were found, and missed by 0.13 eV on average (10% of the gap), and by up to 0.67. DD-r²SCAN's missed by 0.13, HISS's by 0.18 and r²SCAN's by 0.28. Differences within a host missed by 0.14 eV, which is 90% of their mean size, though those over 0.2 eV had the right sign in 93% of pairs. The only three in oxides (Ga₂O₃ and ZnO) were all about 0.4 eV too shallow (34 to 71% of their depth). HSE06's gaps of GaN and AlN are 8% too narrow, and the other hybrids' 5 to 16% too wide. Oxides' gaps may be further off.", "relaxation_energies": "Missed. 20 were too large by 0.17 eV on average (53% of the measured mean), as an offset and not a factor, and the other hybrids' were larger still. In GaN about 0.07 eV of that comes from how the measured ones are defined. Changes within a host were good to 28%, and those over 0.1 eV had the right sign in 96% of pairs. Ten phonon energies were 37% too low, largely as they leave out the ions beyond the cell.", "light": "Missed. All 16 energies were too low, by 0.45 eV on average (17%; DD-r²SCAN's missed by 12% and HISS's by 11%) and by up to 1.3 in ZnO, though changes over 0.2 eV within a host all had the right sign. Ten widths in GaN were within 11% on average, but their order was unreliable.", "cross_sections": "Missed badly. 30 of 44 got a value. The 16 that release under three times their relaxation energy were off by a median factor of 10, and by up to 10⁵. The other 14 were off by a median factor of about 6,000, and by up to 10¹⁰ or more, nearly all too low, as were all 7 at attractive centres.", "barriers": "Missed. The cross-sections' own had a value for only 11, which missed by 0.02 eV on average, or as much as their size. Of the 16 classical barriers on the curves, 8 were under 0.1 eV, and the rest were 0.12 to 2.3 eV. So a high barrier or a small cross-section here doesn't show that the real capture is slow."}, "known_error": "A random sample, of 69 levels of 25 defects, was repeated in HSE06 in a cell about twice as large, at one k-point. In gaps over 2 eV the levels moved by 0.3% of the gap on average, the relaxation energies by 1.5% of their mean and the barriers by 5% of theirs. In narrower gaps those were 1.3%, 7% and 27%, the last mostly in a few cases. Cross-sections typically moved under twofold, but at worst by over 10⁵ (in Ge). By the later, fuller set of those repeats, about one in nine distances between the minima, and one in seven Huang–Rhys factors, moved by 10% or more. Searching 26 crossings in all coordinates changed their barriers by about 20% of their mean, and lowered 5 by over 0.1 eV. In a small cell, VASP's HSE06 repeated 172 sums of the two relaxation energies to 0.3% of their mean in the wider gaps, and to 0.5% in the narrower. In one more it ended in another electronic state, and was 55% higher. A barrier that rests on an extended curve is rough. Searching 61 defects again, with three times the random moves, found a lower state at 7 of their 183 stable charges (4%).", "definitions": "Q is the mass-weighted distance along the straight line from the higher charge's minimum (x = 0) to the lower's (x = 1). A charge's relaxation energy is its energy at the other's structure above its own minimum. Its phonon energy is from the cell's curvature along Q about that minimum, and its Huang–Rhys factor counts the phonons in its relaxation. A barrier on the curves is the least classical energy at which the two states meet, with the carrier at its band's edge. Tunnelling or a crossing off the line can make a real activation energy far lower, and a repulsive centre's field adds to it. Marcus's is (released − λ)²/4λ, for the mean relaxation energy λ, where the two are within twofold. A capture is inverted if it releases more than the final charge's relaxation energy. Light's energies are vertical ones, between the level and that band's edge. They're given where they lie in the gap and both charges keep the carrier on the defect, and don't show that it glows. A width is at half height, for a Gaussian. It takes one vibration along the line for all those in the cell, and so is narrower than they would give wherever soft and stiff ones both take part. A cross-section is for direct capture by many phonons alone, into one final structure, and is the coefficient over √(3kT/m), with the density-of-states mass. It leaves out capture through excited or hydrogen-like states, other vibrations, Auger capture and light, so a real one can be far larger. The carrier is taken to be in its band, though many oxides trap holes by themselves. A host's atom between the sites, with an empty site beside it, has sometimes just swung aside by about 1 Å, with its bonds whole. A small v is a vacancy.", "notes_with_values_in_HSE06_unless_they_name_another_method": ["In this host HSE06 traps a hole with no defect, about 0.11 eV from its band's edge. So a defect binds one only by as much as its level is deeper than that.", "Some of these results are doubtful; see the notes after them."], "band_gap_eV": {"HSE06": 5.72, "DD-r²SCAN": 6.58, "HISS": 6.58, "r²SCAN": 4.59}, "level_above_valence_band_eV": {"HSE06": 3.2, "DD-r²SCAN": 3.73, "HISS": 3.86, "r²SCAN": 2.46}, "distance_between_the_minima_u½Å": {"HSE06": 2.69, "DD-r²SCAN": 2.7, "HISS": 2.69, "r²SCAN": 2.63}, "longest_move_of_an_atom_Å": {"HSE06": 0.11, "DD-r²SCAN": 0.12, "HISS": 0.11, "r²SCAN": 0.11}, "part_of_each_relaxation_energy_from_ions_beyond_the_cell_eV": 0.28, "states": [{"charge": 2, "net_spin_μB": 1, "structure_in_HSE06": "One C lies between the sites, with 1 N at 1.23 Å, 4 Hf at 2.34 to 2.94 Å and 6 O at 2.53 to 2.96 Å. One N lies 0.85 Å from a 3-fold site of O, with 1 C at 1.23 Å, 3 Hf at 2.20 to 2.70 Å and 5 O at 2.64 to 2.77 Å. A 3-fold site of O is empty, 1.05 Å from the C and 2.11 Å from the N. Those two atoms are 1.23 Å apart.", "relaxation_energy_eV": {"HSE06": 0.98, "DD-r²SCAN": 1.01, "HISS": 1.06, "r²SCAN": 0.92}, "phonon_energy_meV": {"HSE06": 28, "DD-r²SCAN": 29, "HISS": 30, "r²SCAN": 27}, "Huang_Rhys_factor": {"HSE06": 28.0, "DD-r²SCAN": 29.0, "HISS": 29.0, "r²SCAN": 26.0}}, {"charge": 1, "net_spin_μB": 0, "structure_in_HSE06": "One C lies between the sites, with 1 N at 1.28 Å, 4 Hf at 2.31 to 2.84 Å and 6 O at 2.54 to 2.95 Å. One N lies 0.78 Å from a 3-fold site of O, with 1 C at 1.28 Å, 3 Hf at 2.12 to 2.65 Å and 4 O at 2.67 to 2.73 Å. A 3-fold site of O is empty, 1.11 Å from the C and 2.16 Å from the N. Those two atoms are 1.28 Å apart.", "relaxation_energy_eV": {"HSE06": 0.95, "DD-r²SCAN": 0.97, "HISS": 1.02, "r²SCAN": 0.88}, "phonon_energy_meV": {"HSE06": 28, "DD-r²SCAN": 29, "HISS": 30, "r²SCAN": 28}, "Huang_Rhys_factor": {"HSE06": 27.0, "DD-r²SCAN": 27.0, "HISS": 28.0, "r²SCAN": 25.0}}], "electron_capture": {"reaction": "C_O–N_O(+2) + e⁻ → C_O–N_O(+1)", "centre": "attractive", "energy_released_eV": {"HSE06": 2.52, "DD-r²SCAN": 2.85, "HISS": 2.71, "r²SCAN": 2.13}, "Marcus's_barrier_eV": {"HSE06": 0.62, "DD-r²SCAN": 0.87, "HISS": 0.68, "r²SCAN": 0.42}, "emitted_light_eV": {"HSE06": 1.57, "DD-r²SCAN": 1.88, "HISS": 1.7, "r²SCAN": 1.24}, "its_width_at_0_K_eV": {"HSE06": 0.48, "DD-r²SCAN": 0.48, "HISS": 0.49, "r²SCAN": 0.46}, "absorbed_light_that_frees_the_carrier_eV": {"HSE06": 3.5, "DD-r²SCAN": 3.86, "HISS": 3.77, "r²SCAN": 3.04}, "doubts_on_the_cross_section": "An attractive centre often captures much faster through its hydrogen-like states.", "direct_multiphonon_cross_section_at_300_K_cm²": {"HSE06": 1.4e-20, "DD-r²SCAN": 6.6e-23, "HISS": 2.7e-21, "r²SCAN": 1.3e-18}, "its_range_among_the_hybrids_in_decades": 2.3, "in_HSE06": {"coupling_eV_per_u½Å": 0.01, "coupling_taken_at": "C_O–N_O(+1)", "Sommerfeld_factor_at_300_K": 21.0, "coefficient_at_300_K_cm³_per_s": 1.3e-13, "cross_section_cm²": {"150 K": 2.5e-21, "450 K": 1.1e-19}, "its_activation_energy_near_300_K_eV": 0.11}}, "hole_capture": {"reaction": "C_O–N_O(+1) + h⁺ → C_O–N_O(+2)", "centre": "repulsive", "energy_released_eV": {"HSE06": 3.2, "DD-r²SCAN": 3.73, "HISS": 3.86, "r²SCAN": 2.46}, "Marcus's_barrier_eV": {"HSE06": 1.29, "DD-r²SCAN": 1.89, "HISS": 1.93, "r²SCAN": 0.68}, "emitted_light_eV": {"HSE06": 2.22, "DD-r²SCAN": 2.72, "HISS": 2.81, "r²SCAN": 1.54}, "its_width_at_0_K_eV": {"HSE06": 0.49, "DD-r²SCAN": 0.5, "HISS": 0.51, "r²SCAN": 0.48}, "absorbed_light_that_frees_the_carrier_eV": {"HSE06": 4.15, "DD-r²SCAN": 4.7, "HISS": 4.88, "r²SCAN": 3.34}, "doubts_on_the_cross_section": "In HSE06 the capture releases over three times its relaxation energy, where one vibration gives far too little, and other routes usually take over.", "direct_multiphonon_cross_section_at_300_K_cm²": {"HSE06": "under 1e-24", "DD-r²SCAN": "under 1e-24", "HISS": "under 1e-24", "r²SCAN": "under 1e-24"}, "in_HSE06": {"coupling_eV_per_u½Å": 0.0003, "coupling_taken_at": "C_O–N_O(+2)", "Sommerfeld_factor_at_300_K": 0.0014}}, "agreement_between_methods": {"the_level_lies": {"in the gap's upper half": "HSE06, DD-r²SCAN, HISS and r²SCAN"}, "the_lower_barrier_on_the_curves_is": {"the electron's": "HSE06, DD-r²SCAN, HISS and r²SCAN"}, "the_electron's_capture_is": {"inverted": "HSE06, DD-r²SCAN, HISS and r²SCAN"}, "the_hole's_capture_is": {"inverted": "HSE06, DD-r²SCAN, HISS and r²SCAN"}, "range_of_λ_among_the_hybrids_as_percent_of_its_mean": 7}, "atoms_in_HSE06": {"orbital_that_takes_the_carrier": "By Löwdin's projections at x = 0.5 and one k-point, which can make like atoms differ, it has 32% on C1 (mostly p), 16% on Hf2 (mostly d), 16% on N1 (mostly p) and 8% on Hf1 (mostly d), and 1% on the half of the atoms that is furthest from the defect.", "bonds_and_near_distances_that_change_most_Å_from_+2_to_+1": ["Hf1–C1 2.448 → 2.324", "Hf6–C1 2.943 → 2.836", "O9–Hf1 2.129 → 2.225", "Hf2–N1 2.197 → 2.116", "Hf4–N1 2.367 → 2.288", "Hf1–O8 2.157 → 2.225"], "columns": "atom | place at x = 0, in Å from the defect's middle | move to x = 1, in Å | moments at x = 0 and 1, in μB | Bader charges likewise", "nearest_atoms": ["C1 | 0.21 -0.14 -0.15 | 0.08 0.02 -0.03 | 0.33 0.00 | 0.25 -0.18", "N1 | -0.18 0.99 -0.43 | -0.01 0.07 0.02 | 0.20 0.00 | -1.56 -1.57", "Hf1 | 1.19 -2.38 -0.21 | -0.05 0.10 0.00 | 0.05 0.00 | 2.73 2.68", "Hf2 | -2.05 0.18 0.37 | 0.11 -0.02 -0.03 | 0.17 0.00 | 2.63 2.58", "Hf3 | 0.73 -0.12 2.58 | -0.02 -0.01 0.00 | 0.02 0.00 | 2.75 2.73", "O1 | 2.09 -1.30 1.48 | 0.01 0.02 0.01 | 0.01 0.00 | -1.41 -1.41", "O2 | -1.04 0.85 2.13 | 0.00 -0.01 0.06 | 0.01 0.00 | -1.38 -1.38", "O3 | 0.42 -1.75 -2.09 | -0.01 -0.01 -0.02 | 0.01 0.00 | -1.34 -1.34", "O4 | -0.14 0.92 -3.06 | 0.00 0.00 0.00 | 0.00 0.00 | -1.35 -1.35", "O5 | 2.30 1.29 -1.35 | 0.01 0.01 -0.01 | 0.01 0.00 | -1.40 -1.40", "O6 | 1.82 1.38 1.33 | 0.00 0.01 0.01 | 0.00 0.00 | -1.40 -1.40", "O7 | -0.62 -3.31 -0.34 | 0.00 -0.04 -0.03 | 0.01 0.00 | -1.37 -1.38", "Hf5 | -1.35 2.42 -2.40 | 0.01 -0.02 0.02 | 0.01 0.00 | 2.77 2.77", "Hf6 | 1.58 -0.18 -2.75 | -0.01 0.00 0.04 | 0.02 0.00 | 2.78 2.77", "O8 | 1.81 -3.83 1.26 | -0.01 0.03 0.01 | 0.00 0.00 | -1.40 -1.41", "O9 | 2.21 -3.88 -1.33 | 0.00 0.00 0.00 | 0.00 0.00 | -1.39 -1.40"]}, "curves_in_HSE06": {"columns": "x | Q in u½Å | the cell's energy in eV above its own minimum, of C_O–N_O(+2) | of C_O–N_O(+1). Brackets mark a point that the curve leaves out, as one charge's electrons are changing their state there or before it, and a dash one that wasn't obtained.", "points": ["-2.00 | -5.38 | 2.586 | (5.039)", "-1.45 | -3.90 | 1.392 | 3.632", "-0.94 | -2.53 | 0.595 | 2.381", "-0.45 | -1.21 | 0.137 | 1.371", "0.00 | 0.00 | 0.000 | 0.668", "0.25 | 0.67 | 0.043 | 0.380", "0.50 | 1.34 | 0.173 | 0.171", "0.75 | 2.02 | 0.392 | 0.043", "1.00 | 2.69 | 0.699 | 0.000", "1.45 | 3.90 | 1.481 | 0.144", "1.92 | 5.16 | 2.596 | 0.605", "2.39 | 6.43 | 4.032 | 1.404", "2.89 | 7.76 | (5.825) | 2.602"]}, "host_crystal": {"primitive_cell_Å": ["5.1136 0.0000 -0.0068", "0.0000 5.1816 0.0000", "-0.8647 0.0000 5.2237"], "supercell_matrix": [[-1, 2, -1], [1, 2, 1], [2, -1, -1]], "nearest_image_Å": 12.4, "means_over_directions_in_r²SCAN": {"optical_permittivity": 4.55, "static_permittivity": 17.6, "mean_longitudinal_optical_phonon_meV": 83}, "masses_of_one_band_and_valley_in_HSE06": {"electron": {"density_of_states": 1.6, "harmonic_mean": 1.3}, "hole": {"density_of_states": 3.1, "harmonic_mean": 2.7}}}, "notes_on_the_results": {"notes_with_values_in_HSE06_unless_they_name_another_method": ["In C_O–N_O(+2), C has left its site.", "In C_O–N_O(+1), C has left its site.", "When the lowest C_O–N_O(+2) was given an electron, it relaxed to a state 0.15 eV above the lowest C_O–N_O(+1)."]}, "run_times": ["HSE06 relaxation and search for lower electronic states in our DFT code, 4 runs (144 atoms): 32 to 53 s each on one H100.", "HSE06 in our DFT code: both charges' relaxations, the points of both curves, and the searches for lower electronic states (144 atoms): 281 s on one H100.", "HSE06 relaxation of the perfect supercell, and band edges in the primitive cell, in our DFT code (144 atoms): 19 s on one H200.", "HSE06 electron–phonon couplings with the band edges in our DFT code (144 atoms): 169 s on one H100.", "DD-r²SCAN in our DFT code: both charges' relaxations, the points of both curves, and the searches for lower electronic states (144 atoms): 309 s on one H100.", "DD-r²SCAN relaxation of the perfect supercell, and band edges in the primitive cell, in our DFT code (144 atoms): 17 s on one H200.", "HISS in our DFT code: both charges' relaxations, the points of both curves, and the searches for lower electronic states (144 atoms): 324 s on one H100.", "HISS relaxation of the perfect supercell, and band edges in the primitive cell, in our DFT code (144 atoms): 49 s on one H200.", "r²SCAN in our DFT code: both charges' relaxations, the points of both curves, and the searches for lower electronic states (144 atoms): 1,578 s on 32 vCPUs (Intel Xeon 6975P-C).", "r²SCAN relaxation of the perfect supercell, and band edges in the primitive cell, in our DFT code (144 atoms): 20 s on 32 vCPUs (AMD EPYC)."]}